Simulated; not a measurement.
{"formula": "Ti2TaRh3", "space_group": "P2/m", "property": "plasma frequency and Fermi velocity", "method": {"name": "r²SCAN", "program": "The DFT code and BoltzTraP2 26.3.1", "known_error": "In our tests on 28 metals, its plasma frequencies missed the measured ones by 13% in the median and were mostly too high, most of all in the magnets Fe and FeSn, at 1.7 and 2.6 times the measured."}, "notes": ["BoltzTraP2 interpolated the bands from 13503 irreducible k-points. The sums over the Fermi surface are at 300 K, without spin–orbit coupling. The plasma frequency is Drude's, unscreened. All electrons are taken to have one mean free path λ, which isn't calculated. Correlations that make electrons heavier are left out.", "These are the figures of the magnetic order that is given, and can change much with that order."], "caution": "The crystal's structure or ground state is in some doubt; see the notes after the results.", "values": {"plasma_frequency_eV": 3.81, "rms_fermi_velocity_1e5_m_per_s": 3.13, "resistivity_times_mean_free_path_1e-16_ohm_m2": 11.9, "lowest_plasma_frequency_eV": 3.19, "highest_plasma_frequency_eV": 4.43, "resistivity_times_mean_free_path_along_best_axis_1e-16_ohm_m2": 9.19, "resistivity_times_mean_free_path_along_worst_axis_1e-16_ohm_m2": 17.5}, "structure": {"cell": {"a": 4.597, "b": 2.931, "c": 6.779, "beta": 99.05}, "sites": [["Ti", "2m", 0.302, 0, 0.6733], ["Ta", "1a", 0, 0, 0], ["Rh", "1e", 0.5, 0.5, 0], ["Rh", "2n", 0.2116, 0.5, 0.3492]], "relaxed_in": "r²SCAN", "starting_structure": "a calculated one from the Alexandria database"}, "ground_state": {"method": "r²SCAN", "program": "dft", "energy_above_hull_meV_per_atom": 56, "magnetic_order": "antiferromagnetic"}, "notes_on_the_results": {"notes": ["The plasma frequency is 4.43 eV along b, 3.70 at 12° from the normal to the bc plane and 3.19 at 12° from c, with a root mean square of 3.81. On their own k-mesh, these sums have 0.85 states per eV and atom at the Fermi level.", "The resistivity times λ is 9.19 × 10⁻¹⁶ Ω m² along b, 11.7 at 11° from the normal to the bc plane and 17.5 at 11° from c, with a harmonic mean of 11.9.", "The remaining notes are on the crystal's structure and ground state.", "The crystal's relaxation began in space group Cmmm with 6 atoms in the primitive cell, and didn't keep that symmetry.", "Only some starts reach its moments, and DFT often gives such a metal moments that the real one lacks, so this one's may not be real."]}, "run_times": {"this_property": ["r²SCAN single point with band energies, 59 runs (12 atoms, 480 k-points, spin-polarised): from 21 s (bands at 121 k-points) to 2.0 min (bands at 455 k-points) on 16 vCPUs, summing to 59 min.", "BoltzTraP2, band interpolation and Boltzmann transport, 4 runs (12 atoms): from 5 s (22 bands, 121 irreducible k-points) to 29 s (26 bands, 2,295 irreducible k-points) on 4 vCPUs, summing to 49 s.", "BoltzTraP2, band interpolation and Boltzmann transport, 2 runs (12 atoms, 26 bands): 1.9 min (6,369 irreducible k-points) and 9.8 min (13,503 irreducible k-points) on 32 vCPUs.", "Together these used 22 vCPU-hours."]}}